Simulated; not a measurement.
{"formula": "BaSnS2", "space_group": "P2_1/c", "property": "relaxed structure and ground state", "method": {"name": "PBEsol", "program": "dft", "in_general": "The crystal is relaxed with density functional theory in a plane-wave PAW code, using PBEsol, a GGA functional, with spin. DFT starts from a learned potential's guess (PET-MAD or PET-OMat) where that lies near the starting structure, and from the starting structure too where the guess goes far. A few collinear magnetic orders are tried wherever a moment survives, and the relaxation keeps the starting symmetry unless such an order lowers it. All this is at 0 K, for perfectly ordered crystals, without zero-point energy, spin–orbit coupling, a Hubbard U or long-range dispersion forces."}, "structure": {"cell": {"a": 6.048, "b": 12.047, "c": 6.203, "beta": 96.86}, "sites": [["Ba", "4e", 0.0631, 0.1194, 0.2633], ["Sn", "4e", 0.4549, 0.6314, 0.6973], ["S", "4e", 0.123, 0.1249, 0.7699], ["S", "4e", 0.4257, 0.6575, 0.1121]], "relaxed_in": "PBEsol", "starting_structure": "a measured one from the Crystallography Open Database", "before_relaxation": {"space_group": "P2_1/c", "cell": {"a": 6.085, "b": 12.14, "c": 6.236, "beta": 97.06}, "sites": [["Ba", "4e", 0.0567, 0.1204, 0.2589], ["Sn", "4e", 0.4588, 0.6307, 0.6982], ["S", "4e", 0.1249, 0.1239, 0.7668], ["S", "4e", 0.4301, 0.6619, 0.1084]]}}, "values": {"volume_Å3_per_atom": 28.05, "density_g_per_cm3": 4.74, "formation_energy_eV_per_atom": -1.342, "band_gap_eV": 1.62, "least_direct_gap_eV": 1.71, "magnetic_order": "none"}, "measured": ["Measured at an unlisted temperature: a = 6.085 Å, b = 12.140 Å, c = 6.236 Å and β = 97.06° (Iglesias and Steinfink, Acta Crystallographica B 29, 1480, 1973; COD 2106986). The relaxed volume is 1.9% smaller. In the measured cell, the relaxed fractional coordinates put every atom within 0.07 Å of its measured place."], "notes_on_the_results": {"notes": ["Relaxed BaSnS₂: space group P2_1/c, 16 atoms in the primitive cell, 28.05 Å³ per atom, 4.74 g/cm³", "Neighbours: Ba has 6 S at 3.10 to 3.18 Å. Sn has 3 S (1 at 2.54, 1 at 2.60 and 1 at 2.62 Å) [SnS₃ trigonal pyramid]. S1 has 1 Sn at 2.54 Å and 4 Ba at 3.10 to 3.15 Å. S2 has 2 Sn at 2.60 and 2.62 Å (108° apart) and 2 Ba at 3.13 and 3.18 Å. The shortest Ba–Sn distance is 3.89 Å.", "Formation energy: −1.342 eV per atom, from bcc Ba (space group Im-3m), white Sn (space group I4_1/amd; PBEsol puts this form 26 meV per atom lower than grey Sn) and orthorhombic S₈ (space group Fddd).", "Magnetism: no moments survive from a start with parallel spins.", "Band gap (PBEsol): 1.62 eV, indirect, from a point near k = (0.46, 0, −0.36) to a point near k = (0.36, 0, 0.39). At their nearest, the two edges' k-points lie 0.19 Å⁻¹ apart. The least direct gap is 1.71 eV, at a point near k = (0.52, 0, −0.36). Here k is in the reciprocal axes of the conventional cell."]}, "run_times": {"this_calculation": ["PBEsol single point, 2 runs (16 atoms): 11 s (18 k-points, spin-polarised) and 16 s (84 k-points) on 4 vCPUs (AMD EPYC).", "PBEsol relaxation (16 atoms, 18 k-points, 6 steps): 13 s on 4 vCPUs (AMD EPYC).", "PBEsol single point with band energies, 2 runs (16 atoms, 24 k-points): 7 s (bands at 60 k-points) and 8 s (bands at 64 k-points) on 16 vCPUs (AMD EPYC).", "PBEsol single point with band energies, 3 runs (16 atoms, 24 k-points): from 8 s (bands at 5 k-points) to 12 s (bands at 33 k-points) on 4 vCPUs (AMD EPYC), summing to 28 s.", "Together these used 8.5 vCPU-minutes."]}}